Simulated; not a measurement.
{"formula": "Ti2Mo3Si4", "space_group": "P2_1/c", "property": "Bader charges", "method": {"name": "r²SCAN, with Bader's analysis of the density", "program": "our DFT code", "known_error": "In our tests on over 100 crystals, our DFT code's and VASP's mean charges of an element differed by 0.01 e in the median, and by about 0.3 e at most, in perchlorates, where our DFT code's match a calculation with all the electrons."}, "notes": ["Sites are numbered by element in the order of the structure's list, and are given only where an element's atoms differ by 0.05 e or more.", "A Bader charge is not an oxidation state: in a salt it's usually smaller, and in an alloy it also counts how the atoms share the space.", "Our own script averages the atoms' charges, and gives any maximum of the density on a bond between two like atoms of a non-metal or metalloid to those atoms.", "Electrons between the atoms, as in an electride, count as an atom's unless the density has a maximum there."], "caution": "The crystal's structure or ground state is in some doubt; see the notes after the results.", "structure": {"cell": {"a": 6.562, "b": 6.632, "c": 6.419, "beta": 109.15}, "sites": [["Ti", "4e", 0.3078, 0.1682, 0.4365], ["Mo", "2a", 0, 0, 0], ["Mo", "4e", 0.2565, 0.6681, 0.2516], ["Si", "4e", 0.0086, 0.1318, 0.632], ["Si", "4e", 0.4192, 0.5365, 0.6452]], "relaxed_in": "r²SCAN", "starting_structure": "a calculated one from the Alexandria database"}, "values": {"mean_charges_e": {"Ti": 1.36, "Mo": 0.12, "Si": -0.77}, "charges_of_unlike_sites_e": {"Mo1": 0.2, "Mo2": 0.08, "Si1": -0.74, "Si2": -0.81}, "mean_basin_volumes_Å3": {"Ti": 10.7, "Mo": 15.5, "Si": 16.0}}, "ground_state": {"method": "r²SCAN", "program": "our DFT code", "energy_above_hull_meV_per_atom": 40, "magnetic_order": "none"}, "notes_on_the_results": {"notes": ["The remaining notes are on the crystal's structure and ground state.", "Another structure of this formula, one built by analogy with a form of Lu₂Mo₃Si₄, in space group Pnma, lies 29 meV per atom below the crystal."]}, "run_times": {"this_property": ["Our DFT code, r²SCAN single point with Bader charges (18 atoms, 352 k-points): 26 s on 16 vCPUs (AMD EPYC)."]}}